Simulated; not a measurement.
{"formula": "HfRuRh2B", "space_group": "P4/mmm", "property": "Bader charges", "method": {"name": "r²SCAN, with Bader's analysis of the density", "program": "our DFT code", "known_error": "In our tests on over 100 crystals, our DFT code's and VASP's mean charges of an element differed by 0.01 e in the median, and by about 0.3 e at most, in perchlorates, where our DFT code's match a calculation with all the electrons."}, "notes": ["A Bader charge is not an oxidation state: in a salt it's usually smaller, and in an alloy it also counts how the atoms share the space.", "Our own script averages the atoms' charges, and gives any maximum of the density on a bond between two like atoms of a non-metal or metalloid to those atoms.", "Electrons between the atoms, as in an electride, count as an atom's unless the density has a maximum there.", "The values leave out spin–orbit coupling."], "values": {"mean_charges_e": {"Hf": 1.86, "Ru": -0.51, "Rh": -0.65, "B": -0.06}, "mean_basin_volumes_Å3": {"Hf": 12.8, "Ru": 16.6, "Rh": 16.5, "B": 6.0}}, "structure": {"cell": {"a": 4.077, "c": 4.122}, "sites": [["Hf", "1a", 0, 0, 0], ["Ru", "1c", 0.5, 0.5, 0], ["Rh", "2e", 0, 0.5, 0.5], ["B", "1d", 0.5, 0.5, 0.5]], "relaxed_in": "r²SCAN", "starting_structure": "a calculated one from the Alexandria database"}, "ground_state": {"method": "r²SCAN", "program": "our DFT code", "energy_above_hull_meV_per_atom": 66, "magnetic_order": "none"}, "run_times": {"this_property": ["Our DFT code, r²SCAN single point with Bader charges (5 atoms, 1,296 k-points): 27 s on 4 vCPUs (Intel Xeon)."]}}